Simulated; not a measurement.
{"formula": "GaRhSe3", "space_group": "Pnma", "property": "relaxed structure and formation energy", "method": {"name": "r²SCAN+rVV10", "program": "dft", "known_error": "On compounds with a large volume per atom in our tests, it missed measured formation enthalpies by 0.06 eV per atom and volumes by 1.7% on average. Its competing phases and elements may have used one too. Put on one zero, their energies agreed within 0.13 meV per atom in nine of ten, but about one magnetic run in fifty ended in another state."}, "notes": ["A learned potential took the relaxation's first steps, and DFT finished it. No distortion of lower symmetry was looked for, except any that an order of spins or orbitals brings, so the crystal may be unstable against one.", "The hull is built from a list of measured and predicted phases of these elements, in the same method. Most of those were relaxed by a learned potential and then loosely by DFT, which in a few left the potential's cell as it was.", "In our tests the cohesive energies of 22 transition metals missed by 0.4 eV per atom on average, and a compound carries its elements' errors in proportion.", "A label such as Se1 counts that element's sites, in the structure's order.", "The formation energy is relative to α-Ga, fcc Rh and trigonal Se.", "Our list of phases has no other structure of this formula, so none was compared.", "The gap in r²SCAN+rVV10 is typically 20 to 30% too narrow, by our tests."], "structure": {"cell": {"a": 10.032, "b": 3.766, "c": 12.448}, "sites": [["Ga", "4c", 0.236, 0.25, 0.2031], ["Rh", "4c", 0.407, 0.25, 0.8916], ["Se", "4c", 0.2617, 0.25, 0.3938], ["Se", "4c", 0.4123, 0.25, 0.6867], ["Se", "4c", 0.4323, 0.25, 0.0902]], "relaxed_in": "r²SCAN+rVV10", "before_relaxation": {"source": "a calculated one from the Alexandria database", "space_group": "Pnma", "cell": {"a": 10.274, "b": 3.831, "c": 12.714}, "sites": [["Ga", "4c", 0.2451, 0.25, 0.2068], ["Rh", "4c", 0.4041, 0.25, 0.8933], ["Se", "4c", 0.2594, 0.25, 0.3972], ["Se", "4c", 0.4023, 0.25, 0.6929], ["Se", "4c", 0.4379, 0.25, 0.0901]]}}, "values": {"formation_energy_eV_per_atom": -0.601, "energy_above_hull_meV_per_atom": 9, "cohesive_energy_eV_per_atom": 3.99, "band_gap_eV": 1.35, "gap_is_direct": false, "least_direct_gap_eV": 1.37, "density_g_per_cm3": 5.78, "volume_Å3_per_atom": 23.51, "magnetic_order": "none", "dimensions_of_bonding": 3, "is_polar": false, "nearest_neighbours_Å": {"Ga–Se": 2.39, "Rh–Se": 2.48}, "neighbours": {"Ga": "4 Se (1 at 2.39, 2 at 2.41 and 1 at 2.42 Å) [GaSe₄ tetrahedron, angles 99 to 119°]", "Rh": "6 Se at 2.48 to 2.55 Å [RhSe₆ octahedron, angles 81 to 98°]", "Se1": "1 Ga at 2.39 Å and 2 Rh at 2.53 Å", "Se2": "2 Ga at 2.41 Å and 1 Rh at 2.55 Å", "Se3": "1 Ga at 2.42 Å and 3 Rh (1 at 2.48 and 2 at 2.49 Å)"}, "shortest_distances_of_other_pairs_Å": {"Ga–Rh": 3.33, "Ga–Ga": 3.77, "Rh–Rh": 3.77}, "lowest_mixture_of_other_formulas": [{"formula": "RhSe2", "space_group": "Pnma", "share_of_atoms": 0.514, "formation_energy_eV_per_atom": -0.525, "structure_is_from": "the Materials Project"}, {"formula": "Ga2Se3", "space_group": "Cc", "share_of_atoms": 0.429, "formation_energy_eV_per_atom": -0.694, "structure_is_from": "the Materials Project"}, {"formula": "RhGa", "space_group": "Pm-3m", "share_of_atoms": 0.057, "formation_energy_eV_per_atom": -0.743, "structure_is_from": "the Materials Project"}], "energy_above_that_mixture_meV_per_atom": 9}, "notes_on_the_results": {"notes": ["Through its 4 Se, Ga shares edges with 2 Rh, and corners with 2 Ga (Ga–Se–Ga 103°) and 3 Rh. Through its 6 Se, Rh shares edges with 2 Ga and 4 Rh, and corners with 3 Ga.", "No moments survive from a start with parallel spins.", "The band gap is indirect, from a point near k = (0, 0.05, 0) to a point near k = (0.45, 0.27, 0). The least direct gap lies at Γ. Here k is in the reciprocal axes of the conventional cell."]}, "run_times": {"relaxation_and_ground_state": ["The learned potential PET-MAD, first guess at the structure, which DFT may not use (20 atoms): 19 s on 4 vCPUs (AMD EPYC).", "r²SCAN+rVV10 single point (20 atoms, 20 k-points, spin-polarised): 37 s on 4 vCPUs (AMD EPYC).", "r²SCAN+rVV10 single point (20 atoms, 84 k-points): 15 s on 16 vCPUs (AMD EPYC).", "r²SCAN+rVV10 relaxation (20 atoms, 20 k-points, 7 steps): 16 s on 16 vCPUs (AMD EPYC).", "r²SCAN+rVV10 single point with band energies, 3 runs (20 atoms, 20 k-points): from 15 s (bands at 39 k-points) to 20 s (bands at 62 k-points) on 16 vCPUs (AMD EPYC), summing to 50 s.", "Together these used 25 vCPU-minutes."]}}